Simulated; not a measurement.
{"material": "amorphous Ta₆₈Al₃₂ oxide", "nominal_atomic_percent": {"Al": 10.06, "O": 68.55, "Ta": 21.38}, "how_its_cells_were_made": "The learned potential PET-MAD-S 1.6 cooled 6 melts of about 102 atoms (starting temperature 4000 to 4400 K) at 88 to 98 K/ps, with its pressure corrected to DFT's, to 45% of their starting temperature, and then to 300 K in a few ps. VASP, in r²SCAN+rVV10 without spin, then relaxed each glass's atoms and volume at 0 K. Springs kept the hot anions from pairing. So fast a quench leaves more disorder than a real glass has, and the composition may really crystallise or unmix.", "cell": "Number 1 of 6. One cell's values scatter about the glass's.", "atoms_in_the_cell": {"Al": 10, "O": 70, "Ta": 22}, "structure": {"method": "A learned potential's quench, last relaxed in r²SCAN+rVV10 by our DFT code.", "cubic_cell_side_angstrom": 11.048, "positions_angstrom": {"Al": [[4.38, 6.42, 3.71], [1.25, 10.2, 3.9], [7.61, 0.08, 8.59], [8.87, 0.29, 0.3], [5.0, 1.86, 10.15], [10.82, 0.61, 6.01], [0.29, 2.48, 3.76], [2.57, 7.85, 8.13], [3.56, 11.04, 0.9], [8.27, 5.51, 5.21]], "O": [[4.27, 1.01, 3.93], [0.3, 5.89, 2.34], [4.69, 5.36, 5.08], [1.49, 3.86, 4.26], [9.64, 2.87, 3.41], [3.1, 4.48, 7.28], [7.63, 8.99, 5.89], [6.97, 4.86, 11.0], [1.26, 7.48, 0.18], [8.16, 1.41, 1.41], [4.87, 5.47, 8.66], [8.87, 0.95, 9.68], [9.36, 0.09, 5.12], [9.6, 6.03, 10.81], [7.88, 3.82, 5.37], [4.17, 5.13, 11.0], [0.2, 2.26, 5.55], [1.01, 8.38, 7.61], [7.11, 1.36, 4.17], [2.86, 1.59, 1.06], [6.9, 9.72, 3.47], [7.83, 7.11, 9.37], [7.1, 6.31, 4.29], [0.79, 3.06, 8.03], [5.43, 6.16, 2.31], [10.79, 0.41, 7.81], [4.2, 0.22, 10.35], [2.94, 9.73, 3.88], [0.97, 10.0, 9.81], [5.5, 10.6, 5.47], [10.71, 6.07, 8.38], [5.58, 2.59, 6.38], [9.78, 8.31, 7.13], [5.06, 8.09, 3.87], [0.79, 0.81, 3.15], [3.45, 7.37, 6.71], [0.38, 1.81, 10.51], [10.49, 10.91, 0.88], [6.39, 9.54, 8.33], [7.47, 0.73, 6.88], [6.23, 7.03, 7.02], [10.26, 8.47, 9.99], [9.9, 5.9, 4.68], [4.82, 10.34, 1.82], [0.8, 3.04, 1.99], [1.44, 4.58, 10.49], [3.81, 2.86, 9.38], [9.25, 2.48, 7.39], [7.37, 7.43, 1.28], [2.68, 6.29, 3.37], [9.48, 3.69, 9.74], [0.93, 5.37, 6.27], [3.62, 4.09, 2.23], [0.58, 9.0, 2.73], [9.97, 8.13, 1.31], [8.65, 6.29, 6.77], [3.91, 0.2, 7.35], [0.91, 10.5, 5.54], [5.47, 2.67, 0.55], [6.15, 0.98, 9.13], [7.31, 4.11, 8.23], [8.73, 9.75, 8.44], [0.34, 7.8, 4.96], [6.84, 3.89, 2.53], [2.22, 6.42, 9.05], [8.81, 8.0, 3.49], [8.03, 9.81, 0.04], [3.64, 8.9, 9.0], [1.96, 10.36, 1.09], [2.82, 2.22, 5.93]], "Ta": [[10.36, 2.2, 8.98], [4.71, 10.1, 3.67], [7.48, 2.82, 6.87], [7.57, 10.73, 5.11], [8.17, 5.11, 9.72], [0.47, 6.1, 10.08], [6.92, 7.7, 3.11], [4.64, 6.0, 6.83], [7.93, 2.45, 2.91], [0.5, 9.18, 0.54], [7.8, 8.09, 7.5], [1.88, 4.77, 2.68], [10.66, 6.71, 6.39], [1.58, 3.6, 6.41], [10.58, 7.4, 3.28], [8.58, 8.03, 11.03], [4.4, 1.29, 5.78], [3.3, 4.65, 9.4], [5.31, 4.41, 1.31], [4.72, 10.35, 8.72], [10.79, 9.58, 8.4], [1.05, 1.32, 1.19]]}}, "density": {"method": "The volume that VASP's r²SCAN+rVV10 gave after the learned potential's quench.", "known_error": "It was 4% from the measured density (root mean square) in 45 oxide glasses and dense films.", "g_per_cm3": 6.61}, "thermal_conductivity": {"method": "Calculated by the harmonic theory of Allen and Feldman, in r²SCAN+rVV10 without spin, by our plane-wave PAW DFT code. That relaxed the cell's atoms again at its volume, to 0.003 eV/Å, and found its force constants by perturbation theory, at 500 eV and Γ. They were interpolated to 4×4×4 wavevectors, with the long-ranged forces of the Born charges. A mode's diffusivity sums its couplings to the others by the heat flux, and we gave that sum's delta function a Gaussian's standard deviation of 1.2 meV, which is four spacings of the lower half of the modes. The modes have Bose–Einstein statistics, and the structure is frozen at every temperature. Anharmonicity, the long free paths of sound waves, any electrons' heat and a film's interfaces are left out.", "known_error": "It usually reads low, and it failed its check on films. For about 55 bulk oxide glasses at room temperature, it gave a median 0.8 of the measured value, and 0.65 to 1.1 for eight in ten. About a quarter of those were measured as diffusivities, which we multiplied by our own heat capacities. For 19 oxide and nitride films the median was 0.8 too, but that range was 0.5 to 1.6, and it predicted the changes between one laboratory's films no better than assuming none. In–Zn and In–Ga–Zn oxides read 0.45 to 0.75, and no oxide of Hf or Zr could be checked. Other temperatures are nearly unchecked, and the cold values can be much lower still, as Si₃N₄'s was at 100 K.", "at_300_k_w_per_m_k": 0.692, "along_x_y_and_z_at_300_k_w_per_m_k": [0.746, 0.64, 0.69], "by_temperature_w_per_m_k": {"100 K": 0.345, "150 K": 0.471, "200 K": 0.565, "250 K": 0.637, "300 K": 0.692, "400 K": 0.766, "500 K": 0.811, "600 K": 0.839}}, "dielectric_response": {"method": "Perturbation theory in r²SCAN+rVV10 by our DFT code, on a shifted 2×2×2 mesh, with the ions' part from the harmonic modes at Γ. One soft mode can dominate that part in a cell.", "known_error": "These weren't themselves checked against measurements. In 356 oxide cells both constants were a median 2% above those of a method in VASP, whose static constant erred by about 25% against measured oxides. That one was 1.6 to 1.8 times too high for five of nine films with much La or Zr, and only 0.4 to 0.6 of the four highest measured constants, those of Nb₂O₅, SrTa₂O₆, LaLuO₃ and a bismuth borate.", "electronic_dielectric_constant": 3.9, "static_dielectric_constant": 15.4, "mean_born_charges_e": {"Al": 3.09, "O": -2.3, "Ta": 5.9}}, "run_times": ["r²SCAN+rVV10 relaxation, perturbation theory with a field and Allen–Feldman sums in our DFT code (102 atoms): 571 s on 16 vCPUs (AMD EPYC)."]}